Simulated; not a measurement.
{"stack": "SiO₂ on strained Si₀.₇₅Ge₀.₂₅(001)", "model": "The clean cell has 208 atoms and is 10.9 × 10.9 Å in the plane. It repeats 18 Å of Si₀.₇₅Ge₀.₂₅ and 12 Å of amorphous SiO₂, with no vacuum. In the plane the Si₀.₇₅Ge₀.₂₅ has r²SCAN's lattice constant of Si (a = 5.444 Å). The alloy is ordered, but its atoms that bond to the film's anions are all Si, and so are those that bear H. Its band edges are those of a 16-atom cell of another order, which in r²SCAN lay within 0.06 eV (about 10% of the gap) of the mean of six random 64-atom ones. The film is one small, fully bonded network of about 2.2 g/cm³, which stands in for the glass. The channel's atoms with one, two and three bonds to O number 2, 5 and 2 at interface 1, and 2, 5 and 0 at interface 2. The cell has the bonds of a model of SiO₂ on Si(001). That is one of 48 networks that were annealed by switching bonds under a model of springs, with six H atoms on chosen sorts of site. The learned potential PET-MAD relaxed the lowest, and r²SCAN chose among eight for a low energy, a clean gap, a small field in the channel and a usual density. The cell was aged until 47 anneals and pushes with PET-MAD proposed nothing that r²SCAN put 0.01 eV lower. r²SCAN then relaxed its atoms and its period. A real interface has many local structures, and this is only one. The disorder of so small a cell leaves a built-in field of about 0.5 V/nm in the film, in HSE06, which shifts its levels with depth. The alloy's order has two planes of pure Si and two of half Ge in turn, which a trend with depth will follow. The three planes beside interface 2 have no Ge.", "method": "Plane-wave PAW DFT, with waves that fade out about a cutoff of 510 eV and end at 561, the one k-point (¼, ¼, ¼) and 0.01 eV of Gaussian smearing. The meta-GGA r²SCAN and the screened hybrid HSE06 each relaxed all the atoms, at a fixed lattice. A layer's band edges are calculated apart, in the same functional on a k-mesh, and lined up by the potential at its inner atoms. They are the bulk material's, and lack a thin layer's confinement, though a monolayer's are those of the lone sheet. A crystal's have r²SCAN's shift from spin–orbit coupling, which nothing else has, and a glass's lie in the tails of its bands. The edges of Si₀.₇₅Ge₀.₂₅ are its own crystal's, with the stack's lattice, over the whole zone and with r²SCAN's shift from spin–orbit coupling. The edges of amorphous SiO₂ are the mean highest filled and lowest empty levels of 6 bulk cells of about 110 atoms, less any on an atom that lacks a bond. They lie in its bands' tails, lack spin–orbit coupling, and in HSE06 scatter by 0.03 and 0.02 eV. Learned potentials quenched those cells, which were picked from more for a low energy and a wide gap, and DFT relaxed them.", "known_errors": "Against 36 measured valence offsets at insulators, HSE06 was 0.73 eV off on average (36% of their size), mostly too low. That missed our marks, but beat predicting no change between like cases. Against 21 measured barriers for electrons, counted from either edge of the channel, HSE06 was 0.62 eV off on average (19% of their size). That missed our marks, but beat predicting no change between like cases. Laboratories differ by over 1 eV on several of these pairs, and many samples have an interlayer that these stacks lack. So small an interface with a glass has a dipole of its own: over the unstrained models of SiO₂ on Si(001), HSE06's barrier for holes runs from 3.4 to 4.1 eV, a range of 18%. G₀W₀'s edges aren't shown to be better than the hybrids'. It has no vertex terms or vibrations, its gap of Si is 1.41 eV, or 26% over the 1.12 measured at room temperature, and a start from r²SCAN made seven crystals' gaps 6 to 15% narrower.", "band_offsets": [{"at": "interface 1, strained Si₀.₇₅Ge₀.₂₅(001) under SiO₂", "from": "Si₀.₇₅Ge₀.₂₅", "into": "amorphous SiO₂", "barrier for holes, eV": {"HSE06": 3.75, "HISS": 4.27, "TASK": 3.57, "r²SCAN": 3.15}, "barrier for electrons, eV": {"HSE06": 2.81, "HISS": 3.1, "TASK": 4.09, "r²SCAN": 2.64}}, {"at": "interface 2, strained Si₀.₇₅Ge₀.₂₅(001) under SiO₂", "from": "Si₀.₇₅Ge₀.₂₅", "into": "amorphous SiO₂", "barrier for holes, eV": {"HSE06": 4.38, "HISS": 4.9, "TASK": 4.13, "r²SCAN": 3.76}, "barrier for electrons, eV": {"HSE06": 2.17, "HISS": 2.47, "TASK": 3.53, "r²SCAN": 2.03}}], "layers": [{"material": "Si₀.₇₅Ge₀.₂₅", "heights_angstrom": [0.0, 18.0], "bulk_gap_eV": {"HSE06": 0.91, "HISS": 1.17, "TASK": 0.84, "r²SCAN": 0.57}, "the edges' shifts by G₀W₀ from HSE06, in the bulk crystal, eV": {"valence": -0.55, "conduction": -0.29}, "HSE06's slope of an electron's energy along z, eV/nm, by a fit that is drawn towards zero where the sites scatter": 0.04}, {"material": "amorphous SiO₂", "heights_angstrom": [18.0, 30.2], "bulk_gap_eV": {"HSE06": 7.47, "HISS": 8.54, "TASK": 8.5, "r²SCAN": 6.36}, "HSE06's slope of an electron's energy along z, eV/nm, by a fit that is drawn towards zero where the sites scatter": -0.58}], "this_cell's_own_gap_at_its_k_point_eV": {"HSE06": 1.57, "HISS": 1.86, "TASK": 1.46, "r²SCAN": 1.17}, "structure_in_HSE06": {"lattice_angstrom": [[10.889, 0.0, 0.0], [0.0, 10.889, 0.0], [0.533, 0.18, 30.247]], "symbols": ["Si", "Si", "Si", "Si", "Si", "Si", "Si", "Si", "Si", "Si", "Si", "Si", "Si", "Si", "Si", "Si", "Si", "Si", "Si", "Si", "Si", "Si", "Si", "Si", "Ge", "Si", "Ge", "Si", "Ge", "Si", "Ge", "Si", "Ge", "Si", "Ge", "Si", "Ge", "Si", "Ge", "Si", "Si", "Si", "Si", "Si", "Si", "Si", "Si", "Si", "Si", "Si", "Si", "Si", "Si", "Si", "Si", "Si", "Ge", "Si", "Ge", "Si", "Ge", "Si", "Ge", "Si", "Ge", "Si", "Ge", "Si", "Ge", "Si", "Ge", "Si", "Si", "Si", "Si", "Si", "Si", "Si", "Si", "Si", "Si", "Si", "Si", "Si", "Si", "Si", "Si", "Si", "Si", "Si", "Ge", "Si", "Ge", "Si", "Ge", "Si", "Si", "Si", "Si", "Si", "Si", "Si", "Ge", "Si", "Si", "H", "O", "O", "H", "H", "H", "Si", "H", "O", "H", "Si", "Si", "Si", "Si", "Si", "Si", "Si", "Si", "Si", "Si", "Si", "Si", "Si", "Si", "Si", "Si", "Si", "Si", "Si", "Si", "Si", "Si", "Si", "Si", "Si", "Si", "Si", "O", "O", "O", "O", "O", "O", "O", "O", "O", "O", "O", "O", "O", "O", "O", "O", "O", "O", "O", "O", "O", "O", "O", "O", "O", "O", "O", "O", "O", "O", "O", "O", "O", "O", "O", "O", "O", "O", "O", "O", "O", "O", "O", "O", "O", "O", "O", "O", "O", "O", "O", "O", "O", "O", "O", "O", "O", "O", "O", "O", "O", "O", "O", "O", "O", "O"], "positions_angstrom": [[1.29, 1.27, 0.72], [4.42, 4.12, 0.64], [1.67, 7.1, 0.61], [3.95, 9.31, 0.65], [7.26, 1.57, 0.78], [9.45, 3.78, 0.86], [7.47, 7.38, 0.79], [9.16, 9.11, 0.76], [0.06, 2.6, 2.18], [2.83, 0.03, 1.99], [0.11, 8.2, 1.98], [2.83, 5.42, 1.86], [5.69, 2.77, 2.06], [8.3, 10.85, 2.11], [5.59, 8.2, 1.96], [8.33, 5.52, 1.99], [1.51, 4.07, 3.32], [4.22, 1.4, 3.33], [1.48, 9.55, 3.36], [4.21, 6.78, 3.27], [7.0, 4.15, 3.41], [9.62, 1.28, 3.53], [6.86, 9.55, 3.42], [9.71, 6.81, 3.39], [0.13, 10.82, 4.85], [2.88, 2.76, 4.71], [0.15, 5.41, 4.76], [2.88, 8.17, 4.66], [5.51, 10.91, 4.79], [8.32, 2.76, 4.78], [5.54, 5.45, 4.75], [8.31, 8.19, 4.71], [1.53, 1.4, 6.15], [4.2, 4.08, 6.16], [1.54, 6.83, 6.13], [4.16, 9.5, 6.14], [6.94, 1.41, 6.18], [9.67, 4.06, 6.18], [6.95, 6.84, 6.15], [9.61, 9.48, 6.19], [11.02, 2.73, 7.56], [2.85, 10.87, 7.53], [11.01, 8.15, 7.53], [2.88, 5.44, 7.54], [5.55, 2.76, 7.55], [8.3, 10.88, 7.55], [5.55, 8.19, 7.53], [8.31, 5.43, 7.52], [1.52, 4.07, 8.89], [4.19, 1.38, 8.87], [1.48, 9.51, 8.88], [4.21, 6.83, 8.91], [6.96, 4.08, 8.89], [9.64, 1.37, 8.91], [6.92, 9.53, 8.89], [9.66, 6.79, 8.88], [11.0, 10.86, 10.29], [2.89, 2.74, 10.26], [11.01, 5.4, 10.27], [2.85, 8.2, 10.27], [5.53, 10.91, 10.26], [8.3, 2.75, 10.29], [5.58, 5.44, 10.28], [8.3, 8.16, 10.21], [1.54, 1.37, 11.67], [4.22, 4.07, 11.68], [1.52, 6.79, 11.67], [4.16, 9.57, 11.67], [6.89, 1.42, 11.7], [9.66, 4.06, 11.69], [6.98, 6.83, 11.69], [9.6, 9.47, 11.64], [11.04, 2.72, 13.03], [2.86, 10.9, 13.13], [10.94, 8.11, 13.0], [2.92, 5.43, 13.06], [5.53, 2.78, 13.15], [8.23, 10.82, 12.98], [5.55, 8.24, 12.98], [8.33, 5.43, 13.08], [1.55, 4.05, 14.39], [4.18, 1.42, 14.55], [1.42, 9.43, 14.31], [4.27, 6.89, 14.36], [6.97, 4.14, 14.49], [9.61, 1.29, 14.23], [6.87, 9.53, 14.41], [9.64, 6.8, 14.48], [10.89, 10.75, 15.57], [3.01, 2.97, 15.93], [11.09, 5.41, 15.79], [2.81, 8.16, 15.69], [5.58, 10.92, 15.89], [8.37, 2.65, 15.67], [5.77, 5.74, 15.83], [8.26, 8.21, 15.79], [0.8, 2.02, 17.44], [4.2, 4.6, 17.06], [1.81, 6.57, 17.1], [3.96, 9.61, 17.08], [7.3, 1.17, 17.13], [10.07, 3.62, 16.95], [6.93, 7.18, 17.5], [9.4, 9.75, 17.07], [5.33, 8.57, 18.61], [3.03, 10.54, 17.78], [1.05, 0.88, 16.32], [2.3, 2.63, 17.42], [9.62, 4.01, 18.3], [7.19, 7.14, -0.65], [1.85, 2.22, -0.24], [2.15, 9.46, 26.66], [2.84, 10.63, 26.12], [1.52, 2.84, 23.3], [1.96, 3.25, 24.05], [8.98, 5.21, 27.23], [4.57, 7.69, 21.37], [8.6, 7.24, 24.94], [3.92, 5.13, 24.89], [6.15, 0.25, 28.74], [0.67, 8.1, 24.17], [8.59, 0.27, 21.84], [6.31, 3.41, 19.09], [1.78, 3.37, 21.8], [8.01, 6.03, 19.38], [2.33, 6.1, 22.56], [4.71, 2.36, 21.45], [6.03, 5.46, 28.34], [11.02, 10.78, 28.8], [4.54, 7.67, 26.66], [10.63, 7.68, 19.15], [6.2, 3.51, 23.82], [4.57, 2.84, 28.26], [10.93, 9.46, 21.59], [5.63, 10.43, 20.95], [10.15, 2.25, 26.87], [7.03, 6.13, 22.41], [10.91, 1.27, 20.36], [0.58, 5.54, 28.81], [6.88, 9.57, 26.16], [8.09, 1.22, 24.73], [2.03, 3.58, 26.86], [5.44, 8.84, 25.97], [8.37, 10.91, 17.62], [0.77, 9.18, 22.99], [10.19, 6.04, 27.95], [1.34, 6.73, 23.66], [2.74, 4.22, 25.55], [8.73, 0.95, 23.28], [9.32, 1.46, 25.75], [3.24, 8.41, 27.28], [7.54, 4.48, 19.14], [7.74, 6.97, 23.6], [0.97, 0.37, 30.09], [7.22, 0.95, 29.72], [10.92, 4.47, 29.87], [3.25, 2.99, 21.24], [5.21, 2.54, 22.98], [7.95, 8.38, 25.9], [1.39, 6.73, 29.53], [5.11, 10.21, 29.56], [0.76, 2.7, 26.4], [7.18, 10.82, 25.17], [4.06, 6.58, 25.57], [9.36, 3.63, 27.22], [1.59, 4.99, 21.65], [5.39, 6.84, 27.78], [3.47, 5.27, 23.36], [7.04, 10.91, 21.56], [6.92, 10.2, 27.66], [6.81, 2.03, 18.42], [4.64, 0.8, 21.01], [9.33, 1.21, 20.73], [5.92, 9.87, 19.45], [5.78, 5.38, 29.94], [10.03, 7.78, 24.51], [0.66, 2.63, 20.91], [3.12, 2.64, 27.58], [9.35, 9.73, 21.83], [5.33, 4.35, 24.9], [5.3, 4.16, 27.67], [7.2, 2.57, 24.66], [3.05, 7.28, 21.73], [8.86, 2.89, 30.52], [9.93, 9.76, 29.43], [7.61, 5.39, 28.06], [4.41, 3.15, 29.85], [5.83, 3.12, 20.59], [10.34, 1.19, 28.09], [1.09, 7.21, 18.41], [9.59, 6.43, 19.19], [0.69, 10.81, 20.96], [6.98, 4.57, 22.87], [8.75, 5.84, 25.76], [1.38, 8.67, 25.48], [9.99, 8.96, 18.38], [11.19, 1.26, 18.77], [5.54, 6.71, 22.2], [1.08, 9.96, 27.77], [4.76, 7.55, 19.77], [7.75, 6.33, 20.97], [5.36, 1.46, 28.0], [5.02, 3.98, 18.32], [11.04, 8.17, 20.63], [3.36, 8.37, 30.43], [4.93, 9.22, 21.78], [1.62, 4.79, 27.83], [3.02, 5.6, 17.63]]}, "run_times": ["r²SCAN relaxation (208 atoms): 37 s on 16 vCPUs (AMD EPYC).", "r²SCAN single point with a search for lower states in the DFT code (208 atoms): 97 s on 16 vCPUs (AMD EPYC).", "HSE06 relaxation (208 atoms): 221 s on 16 vCPUs (AMD EPYC).", "HSE06 single point with a search for lower states in the DFT code (208 atoms): 34 s on one H100.", "HISS single point with a search for lower states in the DFT code (208 atoms): 58 s on one H200.", "TASK single point with a search for lower states in the DFT code (208 atoms): 91 s on 16 vCPUs (AMD EPYC)."]}